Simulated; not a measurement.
{"formula": "RaSrGa4O8", "space_group": "Imm2", "property": "electric field gradients and quadrupole couplings", "method": {"name": "r²SCAN", "program": "dft", "known_error": "In our tests on 74 crystals, 83 quadrupole couplings of various elements lay typically 10% from the measured ones, and within 25% four times in five, though small ones can be far off."}, "notes": ["The gradients are for atoms at rest. Vzz is the tensor's principal value of largest size. A coupling is the size of eQVzz/h, for the isotope's tabulated quadrupole moment Q (Stone, IAEA, INDC(NDS)-0833, 2021). A site's number counts its element's sites in the structure's order.", "We haven't compared a gradient at Ra with measurement, so the known error doesn't cover it.", "The values leave out spin–orbit coupling.", "The remaining notes are on the crystal's structure and ground state.", "Nearly all the compounds of Ra from which the hull is built are copies of like elements' compounds, so a missing competing phase is likelier than usual.", "The gap in r²SCAN is typically 20 to 30% too narrow, by our tests."], "caution": "Some of these results are doubtful; see the notes after them.", "values": {"sites": {"Ra": {"Vzz_1e21_V_per_m2": -25.1, "asymmetry": 0.34}, "Sr": {"Vzz_1e21_V_per_m2": -6.29, "asymmetry": 0.78, "isotope": "87Sr", "quadrupole_coupling_size_MHz": 46.4, "highest_NQR_line_MHz": 7.33}, "Ga": {"Vzz_1e21_V_per_m2": 2.05, "asymmetry": 0.86, "Vzz_axis": "at 26° to its shortest bond (to O)", "isotope": "69Ga", "quadrupole_coupling_size_MHz": 8.48, "highest_NQR_line_MHz": 4.73}, "O1": {"Vzz_1e21_V_per_m2": 6.79, "asymmetry": 0.76, "isotope": "17O", "quadrupole_coupling_size_MHz": 4.2, "highest_NQR_line_MHz": 1.16}, "O2": {"Vzz_1e21_V_per_m2": 8.08, "asymmetry": 0.25, "isotope": "17O", "quadrupole_coupling_size_MHz": 5.0, "highest_NQR_line_MHz": 1.48}, "O3": {"Vzz_1e21_V_per_m2": 6.96, "asymmetry": 0.88, "isotope": "17O", "quadrupole_coupling_size_MHz": 4.31, "highest_NQR_line_MHz": 1.16}}}, "structure": {"cell": {"a": 8.526, "b": 9.352, "c": 5.238}, "sites": [["Ra", "2a", 0, 0, 0], ["Sr", "2b", 0, 0.5, 0.43], ["Ga", "8e", 0.2049, 0.3324, 0.9541], ["O", "4c", 0.2053, 0, 0.5683], ["O", "4d", 0, 0.3238, 0.0643], ["O", "8e", 0.2103, 0.3287, 0.6023]], "relaxed_in": "r²SCAN", "starting_structure": "a guess, made by putting other elements into another crystal's structure, with its cell estimated from like compounds, by learned potentials and a fit to DFT's volumes"}, "ground_state": {"method": "r²SCAN", "program": "dft", "energy_above_hull_meV_per_atom": 0, "magnetic_order": "none"}, "notes_on_the_results": {"notes": ["By Löwdin's projections, Ga's p orbital along the axis of Vzz holds 0.42 electrons, and the two across it 0.44 each on average. These counts move charge from anions to cations, so they compare only between sites with like neighbours, and to about 0.03 electron. In our tests an imbalance of under 0.2 electron followed the gradient poorly.", "Where the asymmetry is near 1, Vzz's sign and axis say little."]}, "run_times": {"this_property": ["r²SCAN single point with electric field gradients (14 atoms, 180 k-points): 40 s on 4 vCPUs (Intel Xeon).", "r²SCAN single point (14 atoms, 180 k-points): 59 s on 4 vCPUs (Intel Xeon).", "Together these used 6.6 vCPU-minutes."]}}